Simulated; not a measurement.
{"formula": "Cu2SnS2", "space_group": "Pm", "property": "lattice thermal conductivity", "of": {"temperature_K": 600}, "method": {"name": "the phonons' Boltzmann equation with three-phonon, four-phonon and isotope scattering, and wave-like tunnelling between branches, on forces from r²SCAN", "program": "The DFT code, phono3py 4.13 and FourPhonon 1.3, with our own scripts for the force constants", "known_error": "In our tests near 300 K, some in PBEsol, crystals that were too anharmonic for this method or had imaginary modes came out at 0.3 to 4 times the measured value."}, "notes": ["The crystal is taken as perfectly ordered, and any mixing of its elements on one kind of site, as in a solid solution, would usually lower the conductivity, and greatly if their masses differ widely.", "An element's sites are numbered in the order in which the structure lists them.", "Wavevectors q are in the reciprocal axes of the conventional cell.", "The values leave out spin–orbit coupling.", "The remaining notes are on the crystal's structure and ground state.", "r²SCAN puts Cu's and Ag's filled d levels too high, so such a compound's gap is typically 0.6 to 1.1 eV too narrow, and can close."], "caution": "Some of these results are doubtful; see the notes after them.", "values": {"conductivity_W_per_m_K": null}, "structure": {"cell": {"a": 4.289, "b": 3.869, "c": 6.351, "beta": 109.23}, "sites": [["Cu", "1a", 0, 0, 0], ["Cu", "1b", 0.359, 0.5, 0.9006], ["Sn", "1a", 0.6546, 0, 0.4091], ["S", "1a", 0.4754, 0, 0.7646], ["S", "1b", 0.2089, 0.5, 0.2111]], "relaxed_in": "r²SCAN", "starting_structure": "a calculated one from the Alexandria database"}, "ground_state": {"method": "r²SCAN", "program": "dft", "energy_above_hull_meV_per_atom": 108, "magnetic_order": "none"}, "notes_on_the_results": {"notes": ["The conductivity isn't settled, since in displacements as large as thermal motion's at 600 K the cubic forces are 45.0% of the harmonic ones, and we trust force constants of the lattice at rest only up to 30%. The fitted force constants give no imaginary phonon.", "Its phonons' widths are on average 67.9% of their frequencies, counting none as over 100%, where we trust this perturbation theory only up to 8%. Without four-phonon scattering, whose calculated rates are unsure once they are so high, the mean width would be 43.2%. The solution itself came to 0.35 W/(m K), as a mean over directions. That and the figures below may be far off, and count as no values. In our tests, crystals that were too anharmonic mostly came out at 0.4 to 0.9 times their measured conductivities, but CuI at 4 times. The force constants were fitted to the forces in 238 randomly displaced supercells, with Born charges found by perturbation theory with r²SCAN.", "By direction, the solution came to 0.30 W/(m K) along a, 0.42 along b and 0.34 along c.", "The heat capacity is 2.05 MJ/(m³ K). In displacements as large as classical thermal motion's, the cubic forces are 45% of the harmonic ones. The strongest bonds set that figure, which says little of a loosely held atom. Over all the modes, most of which carry little heat, the phonons' widths are on average 67.9% of their frequencies, and would be 43.2% without four-phonon scattering. Four-phonon collisions make 55% of the scattering of those that carry the heat.", "Half of the heat is carried by phonons below 40 cm⁻¹, and nine tenths below 243, in a spectrum that reaches 330 and whose widest gap runs from 157 to 182. Half is carried by free paths of over 0.20 nm, in modes that hold 2.2% of the heat capacity. Half is carried by phonons that are faster than 1.5 km/s, and half by those that live longer than 0.17 ps. These medians follow whichever modes still carry the heat, so more scattering can raise them.", "By frequency, in steps of 50 cm⁻¹ from zero, the shares of the heat are 59, 14, 8, 2, 10 and 4%, with 4% above 300. By branch, counted from the lowest at each wavevector, the first 6 carry 22, 27, 13, 4, 3 and 2%, and the other 9 together 29%.", "These are the 8 modes with the largest shares of the heat on this mesh of 2,805 wavevectors, each with its number of equivalent wavevectors, its frequency, speed and lifetime, and their joint share: branch 1 at q = (0, 1/17, 0), ×2, 5 cm⁻¹, 1.2 km/s, 15 ps, 2.5%; branch 2 at q = (1/15, 0, 0), ×2, 9 cm⁻¹, 2.1 km/s, 4.0 ps, 2.2%; branch 1 at q = (1/15, 0, 0), ×2, 7 cm⁻¹, 1.3 km/s, 9.3 ps, 2.1%; branch 1 at q = (0, 1/17, 1/11), ×4, 11 cm⁻¹, 1.8 km/s, 3.0 ps, 2.0%; branch 2 at q = (0, 0, 1/11), ×2, 11 cm⁻¹, 2.2 km/s, 3.5 ps, 2.0%; branch 1 at q = (0, 0, 1/11), ×2, 7 cm⁻¹, 1.4 km/s, 7.9 ps, 1.9%; branch 3 at q = (0, 1/17, 0), ×2, 22 cm⁻¹, 4.1 km/s, 0.80 ps, 1.7%; branch 1 at q = (1/15, 0, −1/11), ×2, 9 cm⁻¹, 1.6 km/s, 4.3 ps, 1.5%. The modes nearest Γ also stand for the longer waves that the mesh misses, so their shares, and those of the lowest frequencies, depend on the mesh. The four-phonon rates are sampled at random, so the lifetime and share of a mode that is scattered mostly that way can be far off.", "It would be 25% higher without four-phonon scattering, the same with one isotope of each element, and the same by relaxation times, which treat every collision as resisting the flow. Tunnelling between modes gives 88% of it, or 0.31 W/(m K), which is left out of the shares of the heat above. In grains of 100 nm, whose walls scatter every phonon, it is 0.35 W/(m K), or 100% as much. That includes 0.31 W/(m K) of tunnelling, which was calculated again with the walls' scattering added to the modes' widths. Of the heat in those grains, tunnelling aside, half is carried below 42 cm⁻¹ and nine tenths below 244, and the lowest three branches carry 61%. With tunnelling, the conductivity within such a grain is 0.30 W/(m K) along a, 0.42 along b and 0.34 along c. Tunnelling isn't calculated again for the mean values without four-phonon scattering and with one isotope of each element, but is held at 0.31 W/(m K).", "By the fitted force constants, the lowest optical mode at Γ is 41 cm⁻¹, moving the atoms mostly along b, with 57% of its kinetic energy on Cu (52% on Cu2), 22% on S (17% on S1) and 21% on Sn; and the lowest mode of the waves that double the cell, at q = (0, 1/2, 1/2), is 19 cm⁻¹, with 69% of its kinetic energy on Cu (69% on Cu1), 18% on Sn and 13% on S. Under 40 cm⁻¹ the fit can be off by tens of cm⁻¹, and can hide a weak instability. A mode can be low because its atoms are heavy, so these shares needn't show which atom is held most loosely.", "At 600 K its phonons are strongly damped. Heat then also shifts their frequencies, which is left out, and can change the value by a third or more.", "A separate calculation of its harmonic spectrum, by frozen waves, found no imaginary mode at its own wavevectors."]}, "run_times": {"this_property": ["Drawing of randomly displaced supercells: 1 s on 4 vCPUs (Intel Xeon).", "r²SCAN single point, 8 runs (30 atoms): from 9 s (16 k-points) to 22 s (3×3×3 k-mesh) on 16 vCPUs, summing to 2.0 min.", "r²SCAN single point, 234 runs: from 8 s (20 atoms, 18 k-points) to 49 s (30 atoms, 12 k-points) on 4 vCPUs, summing to 83 min.", "r²SCAN DFPT permittivity and Born charges with their ground state (5 atoms, 400 k-points, 1,344-point k-mesh for the density and further k-points of its own for the field's response): 49 s on 16 vCPUs (Intel Xeon).", "phono3py and FourPhonon, phonon Boltzmann transport with three-phonon scattering and randomly sampled four-phonon processes, after a fit of force constants to given forces (5 atoms, 2,805 three-phonon q-points): 5.4 min on 16 vCPUs (AMD EPYC).", "Together these used 7.7 vCPU-hours."]}}